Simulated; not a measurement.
{"formula": "Sc5P3", "space_group": "P6_3/mcm", "property": "orbital make-up of the electronic states", "method": {"name": "r²SCAN, with Löwdin's projections of the states", "program": "our DFT code", "known_error": "In our tests on 61 crystals, our DFT code and VASP agreed within 0.05 eV on a centre and 1 point on a share nine times in ten, but another choice of orbitals often changes a share by 10 to 60% of itself, and typically moves a centre by 0.1 eV, or by 0.3 for an early metal's d and 0.7 for a metal's p."}, "notes": ["Our DFT code projects the states on free atoms' orbitals, made orthogonal by Löwdin's method, and our own script averages over energy, so counts and shares are approximate.", "A shell's centre is the mean energy of the middle 80% of its filled states, over all its element's atoms, and its marks are the means around their 10% and 90% points. Its count includes its share of the bonds, so a formally empty shell has one too.", "Energies are from the Fermi level, and states are counted down to −17 eV. A shell may have gaps between its marks, so its centre is a mean and needn't be a level. Weight in a distant band can pull a mark far out, and the centre too.", "Densities of states are of both spins, and are converged to about 5%, except beside narrow peaks and in dips. Those at the Fermi level are averaged over about 0.1 eV, so beside a steep edge they take in its tail.", "The rest of the states lies in shells that aren't named, such as most elements' outer s, or in no orbital, as between the atoms. Most metals' empty p shells aren't projected on, so their neighbours' counts and shares take in part of that weight.", "The d shell of Sc is wide enough to take in part of the neighbours' states, so its weight in the filled states and at the Fermi level can be too high."], "caution": "The crystal's structure or ground state is in some doubt; see the notes after the results.", "structure": {"cell": {"a": 7.72, "c": 5.572}, "sites": [["Sc", "4d", "1/3", "2/3", 0], ["Sc", "6g", 0.2516, 0, 0.25], ["P", "6g", 0.616, 0, 0.25]], "relaxed_in": "r²SCAN", "starting_structure": "a calculated one, made by putting other elements into a structure from the Materials Project or the Crystallography Open Database and relaxing it with the learned potential PET-OMat"}, "values": {"filled_shells": {"Sc 3d": {"electrons_per_atom": 2.0, "centre_eV": -2.08, "lower_mark_eV": -6.7, "upper_mark_eV": -0.2}, "P 3p": {"electrons_per_atom": 4.0, "centre_eV": -3.84, "lower_mark_eV": -5.4, "upper_mark_eV": -2.5}}, "states_at_the_fermi_level_per_eV_per_atom": 0.65, "mean_states_per_eV_per_atom_in_ranges_from_the_fermi_level": {"−1.5 to 0 eV": 0.5, "−0.3 to 0 eV": 0.69, "0 to 0.3 eV": 0.55, "0 to 1.5 eV": 0.75}, "shares_at_the_fermi_level_percent": {"Sc 3d": 88, "P 3p": 4, "the rest": 8}, "states_at_the_fermi_level_per_eV_per_atom_of_its_element": {"Sc 3d": 0.92, "P 3p": 0.062}}, "ground_state": {"method": "r²SCAN", "program": "our DFT code", "energy_above_hull_meV_per_atom": 18, "magnetic_order": "antiferromagnetic", "kind_of_order_is_decided_in_this_method": false}, "notes_on_the_results": {"notes": ["Within 1.5 eV of the Fermi level the density of states, per eV and atom and averaged over about 0.1 eV, is highest (1.17) at +0.95 eV. Within 1.5 eV of the Fermi level it is lowest (0.022) at the lower end of that range.", "The remaining notes are on the crystal's structure and ground state.", "Another structure of this formula, one built by analogy with a form of Sc₅As₃, in space group Pnma, lies 9 meV per atom below the crystal.", "The magnetic order is undecided, since the lowest states are too close to rank with confidence. DFT often gives a metal weak moments that the real one lacks, so this one's may not be real."]}, "run_times": {"this_property": ["Our DFT code, r²SCAN single point with density of states (16 atoms, 252 k-points, 1,200-point k-mesh for the density of states, spin-polarised): 1.8 min on 16 vCPUs (AMD EPYC)."]}}